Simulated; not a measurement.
{"what": "Modifying a surface, as before an etch: added HF, on a rearranged form of bare β-Si₃N₄(0001)", "coverage": "4 HF molecules in the cell, which is 2.7 per nm², or 4/3 for each (1×1) cell of the unreconstructed face", "series": "The coverage changes, through 1, 2, 4, 7, 9 and 14 in the cell.", "method": "Plane-wave PAW DFT in our DFT code, with a smooth cutoff centred on 570 eV, a Γ-centred 2×2 mesh, a dipole correction, and Gaussian smearing of 0.02 eV, extrapolated to zero. Slabs and gases were relaxed in r²SCAN+rVV10. RPBE, rev-vdW-DF2 and HSE06 are single points on the r²SCAN+rVV10 structures and lattice, and of those only rev-vdW-DF2 has dispersion. The cell keeps the untreated lattice, so a modified layer can be strained. Energies have no zero-point, thermal or spin–orbit terms, and none is a barrier. Each slab's energy had a search for lower electronic states, spin-polarised ones included (a lighter one in HSE06). Each gas is the lowest of a few shapes, in each functional's own lowest spin, which needn't be the measured ground state.", "starting_surface": "H₁₈N₆₀Si₄₅, over 149.9 Å². The slab was cut from the bulk crystal, with five atomic planes. Its lowest layers are held at the bulk's places, and their cut bonds are capped with H. Its top was annealed with the learned potential PET-MAD-S 1.6, and r²SCAN+rVV10 then chose among several forms. This is the cleaved face, whose threefold Si and twofold N atoms have states in the gap. The crystal's own narrow channels run straight through the slab, to its held back. All that, and any count in its name, describes the surface as it was first made. A further search with nothing added, on learned potentials and then in DFT, found a rearranged form, which is the start here. Its energy against the first, in eV a cell, is -1.51 in r²SCAN+rVV10, -1.93 in RPBE and -1.71 in rev-vdW-DF2. Back bonds broken: 3 Si–N. New ones: 9 Si–N. Pairs of tetrahedra that share an edge, which may be unusually reactive: 9, against 0 at first. Atoms other than H, N, O, S and halogens that lie over 1.2 Å from the first places that they best match: 3 Si (up to 2.2 Å). A real surface needn't have this form.", "search": "Basin hopping with short anneals, on the learned potentials PET-MAD-XS and PET-MAD-S (1.6), which have no spin, tried 6,772 structures, with the added atoms on the surface, in its bonds and beneath it. From the lowest, 200 more were tried on another learned potential. The lowest from a search that began on the surface as it was first made was a start and a candidate too. The lowest structures with other added elements were also tried here, first on a learned potential. The surface's own atoms could move, but none was added or lost. A structure didn't count if a molecule had come off (but for a hydride that hydrogen bonds hold), if two like added atoms had bonded, if one lay among the held atoms, or if it stood over 6 Å above the starting top. DFT calculated 20 of them and relaxed 3, with PET-MAD-S choosing the optimiser's steps. The lowest in this cell needn't be the real surface's form, nor one that it can reach.", "known_errors": "This surface's values haven't been checked against measurements. On elemental metals, r²SCAN+rVV10 overbound 14 measured adatoms by a mean 12% of their bonds (0.41 eV), and RPBE erred by 5%. Against nine measured enthalpies of reactions among main-group gases, the bare electronic energies were off by a mean 2% (0.16 eV) in r²SCAN+rVV10, 8% in RPBE, 5% in rev-vdW-DF2 and 2% in HSE06. Against four of tungsten's fluorides, which also lack spin–orbit coupling, r²SCAN+rVV10 overbound by a mean 7% (0.9 eV). Removal energies haven't been checked against measurements, and aren't etch rates. They can jump by several eV between coverages, with how well the hole heals. Of about 1,600 whose remaining atoms another calculation also reached, a fifth were over 10% lower with the rest in its lowest known form. RPBE's removal energies can be far below the others'. In one test each on Si, TiN and HfO₂, relaxing the slabs in RPBE at its own volume raised them by 1, 5 and 19% (up to 0.65 eV), which closed under a fifth of that difference. A second search, twice as hard and from another seed, ended over 0.05 eV a cell above or below the first in 3 of 78 plain overlayers, and in 33 of 76 rebuilt layers. Those 33 differed by a median 3% of the mean reaction energy (0.04 eV), and four by over 10%. On the same structures and one k-point, VASP differed from our DFT code by a mean 0.7% in both 173 reaction energies (0.01 eV) and 100 removal energies (0.03 eV). Lower structures can still have been missed. A rebuilt layer's shift of levels depends on the structure that its search ended in, which all the methods share. In 76 such layers a second search moved it by a mean 22% (0.24 eV) in r²SCAN+rVV10, and by up to 2 eV, with a change of sign. It moved 78 plain overlayers' shifts by a mean 4%, and seven of those by 0.05 to 0.5 eV.", "lowest_structure_in_r²SCAN+rVV10": "Back bonds broken in the cell: 2. Added atoms that lie beneath a neighbour, other than H on N, O or a halogen: 0. Atoms other than H, N, O, S and halogens that lie over 1.2 Å from the starting places that they best match: 1 Si (up to 1.5 Å). Still whole: 0 of the 4 HF. New bonds among the surface's own atoms: 1 Si–N.", "reaction_energies_eV (negative is downhill)": [{"reaction": "HF(g) → HF(surface, split or whole)", "mean_from_the_starting_surface": {"r²SCAN+rVV10": -4.17, "RPBE": -3.48, "rev-vdW-DF2": -3.8, "HSE06": -4.0}, "methods_on_its_sign": "they agree", "mean_from_2_to_4_in_the_cell": {"r²SCAN+rVV10": -4.01, "RPBE": -3.32, "rev-vdW-DF2": -3.6, "HSE06": -3.85}}], "taking_off_an_atom": {"about": "The energy to take one atom of the surface into the gas, alone or with ligands from within 5 Å. PET-MAD-S ranked up to 12 unlike atoms that have enough within that reach, mostly with only their own and the nearest others, and DFT relaxed what the easiest of those left behind. That had no further search, so each value is an upper bound on its reaction's energy in this cell. A lone atom was taken from a modified site. Bonds and moves are net changes, since a like atom can drop into the hole. Only these products were tried.", "from_this_surface": [{"leaves_as": "NH₃(g)", "its_unpaired_electrons_in_r²SCAN+rVV10": 0, "energy_eV": {"r²SCAN+rVV10": 9.84, "RPBE": 8.64, "rev-vdW-DF2": 9.39, "HSE06": 9.92}, "methods_on_the_sign": "they agree", "bonds_cut": {"Si–N": 3, "N–H": 3}, "its_ligands": "It had none of its 3 ligands, and took 3 from other atoms.", "atoms_tried": 2, "largest_move_of_the_rest_Å": 0.4}]}, "the_modified_layer": {"about": "All in r²SCAN+rVV10, as means over each group. For the surface's own atoms, two numbers are the values before and after the modification. Bonds are judged by distance. A back bond joins two of the starting surface's atoms, other than H and terminal groups, and counts as broken once it's 25% longer or another atom has gone into it. ICOHP (more negative for a stronger covalent bond, and not a bond energy) and the bond order ICOBI come from our DFT code's own, still provisional projection, and compare only between bonds of the same elements. Bader's charges are left out where their basins are in doubt. Löwdin's depend on the projection, and show only trends.", "added_atoms": [{"atoms": "4 F, bonded to 1 Si", "height_over_those_Å": 1.25, "Bader_charge_e": -0.87, "Löwdin_charge_e": -0.47, "F–Si": {"length_Å": 1.587, "ICOHP_eV": -8.82, "ICOBI": 0.66}}, {"atoms": "4 H, bonded to 1 N", "height_over_those_Å": 0.63, "Bader_charge_e": 0.42, "Löwdin_charge_e": 0.35, "H–N": {"length_Å": 1.011, "ICOHP_eV": -8.82, "ICOBI": 0.85}}], "lowest_and_highest_added_atom_over_the_starting_top_Å": [0.77, 1.41], "mean_distance_to_the_nearest_like_added_atom_Å": {"F": 4.09, "H": 4.21}, "the_surface's_atoms": [{"atoms": "2 N, bonded to 1 H of the added atoms", "rise_Å": 0.02, "Bader_charge_e": [-2.25, -1.98], "change_of_Löwdin_charge_e": 0.02, "back_bonds_an_atom": {"before": 2.0, "kept": 2.0}, "kept_back_bonds": {"to": "Si", "length_Å": [1.653, 1.748], "ICOHP_eV": [-10.5, -8.37], "ICOBI": [1.222, 0.865]}}, {"atoms": "1 N, bonded to 2 H of the added atoms", "rise_Å": 0.66, "Bader_charge_e": [-2.25, -1.63], "change_of_Löwdin_charge_e": 0.08, "back_bonds_an_atom": {"before": 2.0, "kept": 1.0, "broken": 1.0}, "kept_back_bonds": {"to": "Si", "length_Å": [1.68, 1.671], "ICOHP_eV": [-9.82, -9.23], "ICOBI": [1.058, 0.959]}}, {"atoms": "4 Si, bonded to 1 F of the added atoms", "rise_Å": 0.24, "Bader_charge_e": [3.06, 3.24], "change_of_Löwdin_charge_e": 0.17, "back_bonds_an_atom": {"before": 3.2, "kept": 2.8, "broken": 0.5, "new": {"N": 0.2}}, "kept_back_bonds": {"to": "N", "length_Å": [1.725, 1.742], "ICOHP_eV": [-8.61, -8.09], "ICOBI": [0.936, 0.803]}}], "broken_back_bonds_in_the_cell": 2}, "levels_eV": {"about": "The edges are the highest filled and lowest empty levels on the mesh, from the vacuum over the top face. The whole slab's are often states of its untreated back, so the upper half's take only levels with a third or more of their weight above about the starting slab's middle, and can jump by 1 eV or more as a level crosses that share. They are a thin slab's, which may be surface states, and aren't the bulk's ionisation energy or electron affinity.", "edges": {"r²SCAN+rVV10": {"before": {"whole_slab": [-6.38, -3.11], "upper_half": [-6.38, -3.11]}, "after": {"whole_slab": [-6.06, -1.95], "upper_half": [-6.06, -1.95]}}, "HSE06": {"before": {"whole_slab": [-6.97, -2.82], "upper_half": [-6.97, -2.82]}, "after": {"whole_slab": [-6.68, -1.73], "upper_half": [-6.68, -1.73]}}}, "rise_of_the_vacuum_level_over_the_held_atoms'_potential": {"r²SCAN+rVV10": -0.45, "RPBE": -0.44, "rev-vdW-DF2": -0.45, "HSE06": -0.42}}, "other_structures": {"others_that_r²SCAN+rVV10_relaxed_to_within_0.01_to_0.2_eV_a_cell": 1, "some_with_other_sites_or_bonds (which needn't be the next lowest)": [{"r²SCAN+rVV10_energy_above_this_one_eV_a_cell": 1.19, "added_atoms": "4 F bonded to 1 Si; 4 H bonded to 1 N. Broken bonds of the surface's own: 0."}]}, "structure": {"about": "Relaxed in r²SCAN+rVV10, in Cartesian Å, and without its 60 deepest atoms.", "cell": [[13.158, 0.0, 0.0], [-6.579, 11.395, 0.0], [0.0, 0.0, 27.0]], "added": ["H -2.94 7.29 10.90", "H -3.84 8.59 10.35", "H 2.72 3.68 10.30", "F 1.74 1.86 10.29", "H 2.76 11.30 10.29", "F 7.10 1.00 10.29", "F 7.12 8.85 10.27", "F 0.47 4.79 10.26"], "others": ["N -3.09 7.96 10.15", "N 2.90 4.31 9.52", "N 9.53 0.52 9.50", "Si 8.04 1.38 9.07", "Si 1.44 5.17 9.06", "N 5.94 5.48 9.01", "N -0.52 9.30 9.00", "Si 1.08 1.21 9.00", "Si 6.95 9.78 8.99", "N -0.58 1.64 8.97", "Si -1.93 8.18 8.97", "N -4.98 10.93 8.96", "N 8.36 3.06 8.96", "N 1.80 6.84 8.94", "N 5.26 10.31 8.90", "Si 11.15 0.49 8.86", "Si 4.48 4.38 8.86", "N 5.53 3.04 8.72", "N -0.93 6.84 8.66", "Si 7.04 4.18 8.60", "Si 0.53 7.98 8.57", "N 4.41 0.16 7.83", "N -2.14 3.95 7.77", "N 4.36 7.69 7.72", "Si 5.33 1.69 7.65", "N 6.99 1.12 7.62", "Si -1.21 5.48 7.62", "N 0.44 4.88 7.59", "Si -1.20 10.11 7.59", "Si 9.29 3.64 7.58", "Si -3.91 11.29 7.58", "N 1.99 1.50 7.55", "Si 5.37 6.29 7.54", "Si 2.68 7.37 7.54", "Si -1.19 2.48 7.53", "Si 5.08 9.23 7.53", "N 6.79 8.89 7.53", "N 8.23 5.00 7.51", "N 1.70 8.78 7.49", "N -2.45 8.86 7.46", "N 10.80 1.21 7.35", "N 4.15 5.07 7.33", "N -1.87 6.24 6.15", "N 4.73 2.44 6.15", "N -4.41 10.42 6.13", "N 8.78 7.54 6.13", "Si 8.04 5.99 6.12", "N -0.26 10.03 6.12", "Si 7.77 8.95 6.12", "Si -2.68 7.82 6.12", "Si 1.44 9.76 6.11", "N 6.34 6.27 6.11", "N 8.81 2.75 6.10", "N -0.21 2.43 6.10", "N 4.59 10.03 6.10", "Si 7.79 1.33 6.09", "Si 1.51 2.23 6.09", "N 2.19 11.31 6.07", "N 2.19 6.55 6.07", "Si 1.23 5.11 6.06", "Si 3.92 3.99 6.05", "Si 10.44 0.21 6.04", "N 2.24 3.75 5.98"]}, "beyond_DFT": {"method": "The RPA is exact exchange and the random-phase approximation's correlation on PBEsol's orbitals, in our DFT code, as single points without spin on the r²SCAN+rVV10 structures, and rSE adds renormalised single excitations. The slabs have one shifted k-point, or 2×2 where that needed a large correction, and 10 Å or more of vacuum, and the response a cutoff of 200 eV, with our DFT code's own corrections for the mesh and that cutoff. A 2×2 mesh moved three such energies by at most 2%, and six with large corrections by 1 to 22% (about 0.02 eV at most). 400 eV moved three on Si(100) by about 1%. These values haven't been checked against measurements.", "k_mesh": "1×1", "reaction": "HF(g) → HF(surface, split or whole)", "mean_from_the_starting_surface_eV": {"RPA": -3.98, "RPA+rSE": -3.97}}, "run_times": ["r²SCAN+rVV10 relaxation of the starting surface in our DFT code, with other functionals' single points, 2 runs (123 atoms): 472 to 1,099 s each on 16 vCPUs (AMD EPYC, Intel Xeon).", "r²SCAN+rVV10 relaxations of a gas in our DFT code, with other functionals' single points, 2 runs (2 to 4 atoms): 56 to 1,851 s each on 8 vCPUs (AMD EPYC).", "relaxations with the treatment undone, on the learned potential PET-MAD-S (1.6): 55 s on 16 vCPUs (AMD EPYC 9755).", "HSE06 single points in our DFT code, from r²SCAN+rVV10's states, 2 runs (123 to 127 atoms): 32 to 65 s each on one H100.", "basin hopping on the learned potentials PET-MAD-XS and PET-MAD-S (1.6), 3 runs (131 atoms): 1,981 to 2,996 s each on 16 vCPUs (AMD EPYC, Intel Xeon).", "random changes to structures, with no calculation: 10 s on 4 vCPUs (AMD EPYC).", "relaxations with a learned potential, and not DFT, 2 runs (131 atoms): 1 to 21 s each on one shared H100.", "r²SCAN+rVV10 relaxations of a coverage's candidates in our DFT code, with other functionals' single points (131 atoms): 2,042 s on 16 vCPUs (Intel Xeon).", "r²SCAN+rVV10 relaxations of the surfaces that products leave behind, in our DFT code, with other functionals' single points (127 atoms): 4,535 s on 16 vCPUs (Intel Xeon).", "the RPA on PBEsol's orbitals, in our DFT code, 2 runs (123 to 131 atoms): 64 to 66 s each on one H100.", "the RPA on PBEsol's orbitals, in our DFT code (2 atoms): 10 s on one H200."]}